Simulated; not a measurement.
{"material": "amorphous Si₆₁Al₃₉ oxide", "family": "silicate glasses and oxynitrides", "design": {"base": "Al", "second": "Si", "second_percent": 61, "third": null, "third_percent": 0, "fourth": null, "fourth_percent": 0, "nitrogen": 0}, "nominal_atomic_percent": {"Al": 13.9, "O": 64.35, "Si": 21.75}, "method": "One cell of this glass, which learned potentials quenched from the melt and DFT then relaxed. One cell's values scatter about the glass's. Springs kept the hot anions from pairing. So fast a quench leaves more disorder than a real glass has, and the composition may really crystallise or unmix. VASP then calculated the cells in r²SCAN+rVV10 at one k-point, without spin. A learned potential proposes how the ions follow a strain or a field, and directions in which it slides are pinned. That can leave one cell's modulus a fifth too high. The moduli are Voigt's averages, an upper bound. Neighbours are counted within 1.32 times the cation's usual distance to its three nearest anions, and their means are over the cations. The mean bond length averages each kind of bond's median. The formation energy is from the elements' crystals and molecules, with no correction. The electrons' responses are plain r²SCAN's. The spectrum is of independent electrons on a finer mesh, with the empty bands raised by HSE06's shift. Tauc's line is fitted where α is 30,000 to 200,000 per cm, and no gap is given where it ends well below the cells' lowest transitions. The index is at 633 nm, from ε∞ in a finite field, with that spectrum's dispersion.", "check_against_measurements": {"summary": "Against measurements on dense films and bulk glasses of oxides and oxynitrides, this method's mean error, and its root-mean-square error in a change, were: density 1% low and 5% (45 cases); Young's modulus 18% low and 21% (29 cases); index 1% high and 3% (34 cases); dielectric constant κ 3% low and 37% (76 cases); Tauc gap 13% low and 23% (31 cases, and 1 with no value). Over amorphous materials of all sorts, they were 1% high and 2% for 50 bond lengths, and 1% high and 13% for 53 coordination numbers. No formation energy or thermal conductivity was compared.", "properties": {"density": {"bar": "met", "least_change_taken_as_resolved": "12%"}, "Young's modulus": {"bar": "missed, with an error in a change of 21% (23% among films), against a bar of 11% and 64% for predicting no change", "least_change_taken_as_resolved": "26%"}, "refractive index": {"bar": "missed, with an error in a change of 4.1% among films, against a bar of 3.5% and 19% for predicting no change", "least_change_taken_as_resolved": "7%"}, "dielectric constant κ": {"bar": "missed, with an error in a change of 37% (45% among films), against a bar of 15% and 90% for predicting no change", "least_change_taken_as_resolved": "57%"}, "Tauc gap": {"bar": "missed, with an error in a change of 23%, against a bar of 9% and 39% for predicting no change", "least_change_taken_as_resolved": "26%"}, "mean bond length": {"bar": "missed, with an error in a change of 2.7% among films, against a bar of 2% and 22% for predicting no change", "least_change_taken_as_resolved": "4%"}, "mean coordination number": {"bar": "missed, with an error in a change of 13% (15% among films), against a bar of 10% and 69% for predicting no change", "least_change_taken_as_resolved": "17%"}}}, "atoms_in_the_cell": {"Al": 14, "O": 65, "Si": 22}, "density_g_per_cm3": 2.513, "youngs_modulus_gpa": 81.681, "mean_coordination": 4.056, "mean_bond_length_angstrom": 1.688, "formation_energy_ev_per_atom": -2.992, "static_dielectric_constant": 5.079, "refractive_index": 1.541, "tauc_gap_ev": 6.019, "bulk_modulus_gpa": 51.949, "shear_modulus_gpa": 32.991, "electronic_dielectric_constant": 2.344, "hse06_gap_between_levels_at_gamma_ev": 5.399, "failures": [], "structure_from_the_learned_potential": {"cubic_cell_side_angstrom": 11.072, "positions_angstrom": {"Al": [[0.373, 2.785, 9.605], [2.544, 5.905, 4.971], [2.611, 1.005, 10.656], [3.603, 6.541, 10.594], [6.35, 9.865, 2.333], [4.959, 2.072, 9.9], [7.411, 6.957, 2.942], [6.879, 2.01, 2.86], [8.56, 9.122, 8.833], [10.581, 0.114, 10.001], [4.346, 6.118, 2.354], [8.685, 9.686, 4.19], [1.786, 9.257, 6.318], [3.833, 9.172, 1.218]], "O": [[7.342, 0.341, 2.023], [4.788, 9.131, 3.014], [3.707, 2.645, 4.677], [1.621, 5.898, 6.392], [9.965, 8.37, 9.433], [2.441, 5.34, 10.675], [3.806, 2.167, 0.283], [7.053, 4.593, 10.731], [5.161, 9.632, 9.203], [3.971, 3.049, 7.117], [10.533, 1.333, 6.551], [5.946, 3.9, 5.326], [3.107, 8.015, 9.575], [2.139, 1.16, 6.846], [8.011, 1.389, 7.09], [7.596, 1.752, 4.397], [0.192, 6.401, 3.916], [2.983, 8.773, 5.15], [4.202, 4.474, 1.827], [5.063, 6.136, 9.889], [9.445, 10.673, 8.459], [0.77, 8.173, 7.134], [7.598, 10.454, 5.367], [2.48, 9.263, 2.357], [2.967, 9.574, 7.888], [9.405, 2.015, 1.781], [3.144, 6.902, 3.484], [4.14, 5.583, 5.445], [9.566, 10.705, 3.084], [5.819, 6.108, 3.448], [10.076, 6.328, 6.199], [2.966, 10.26, 10.812], [6.046, 0.804, 10.214], [9.283, 4.737, 1.148], [0.93, 1.321, 10.528], [7.472, 8.761, 3.097], [7.553, 9.634, 10.159], [2.547, 2.488, 2.426], [5.025, 7.594, 7.484], [5.661, 1.341, 6.02], [8.894, 6.174, 10.112], [7.608, 8.158, 7.735], [1.771, 4.396, 4.113], [8.652, 6.25, 3.879], [0.248, 6.737, 11.03], [0.897, 10.472, 5.53], [6.64, 6.515, 5.808], [5.368, 3.546, 9.23], [5.478, 9.82, 0.736], [6.778, 5.595, 8.177], [1.595, 3.145, 8.436], [4.041, 7.347, 1.043], [10.044, 1.82, 9.057], [10.302, 3.907, 3.322], [7.428, 6.655, 1.254], [1.107, 5.122, 1.796], [9.755, 8.486, 4.768], [11.069, 6.095, 8.553], [0.816, 10.079, 9.412], [5.205, 2.029, 2.438], [9.67, 10.952, 0.382], [1.098, 1.899, 4.573], [0.141, 4.073, 10.65], [7.547, 3.575, 2.553], [3.467, 1.385, 9.08]], "Si": [[10.3, 6.871, 9.765], [9.857, 6.906, 4.704], [0.356, 6.618, 7.069], [9.111, 3.554, 2.235], [4.273, 8.613, 8.398], [6.613, 6.985, 7.363], [9.449, 1.058, 7.713], [4.878, 2.75, 5.804], [0.957, 5.285, 0.191], [8.157, 5.565, 0.328], [5.663, 5.488, 5.032], [0.86, 0.936, 5.856], [2.28, 2.786, 3.987], [6.067, 4.953, 9.496], [0.421, 4.97, 3.213], [2.762, 2.267, 7.834], [6.149, 10.293, 10.326], [3.281, 8.604, 3.599], [9.102, 0.412, 1.782], [4.015, 2.873, 1.797], [2.244, 9.501, 9.48], [7.242, 0.924, 5.7]]}}, "structure_relaxed_by_dft": {"cubic_cell_side_angstrom": 11.039, "positions_angstrom": {"Al": [[0.362, 2.796, 9.584], [2.545, 5.878, 4.966], [2.592, 0.999, 10.628], [3.599, 6.519, 10.548], [6.324, 9.836, 2.332], [4.944, 2.052, 9.857], [7.385, 6.943, 2.943], [6.862, 2.002, 2.85], [8.544, 9.097, 8.814], [10.548, 0.136, 9.966], [4.329, 6.101, 2.343], [8.666, 9.661, 4.191], [1.787, 9.237, 6.307], [3.803, 9.15, 1.202]], "O": [[7.318, 0.336, 2.014], [4.784, 9.113, 3.023], [3.687, 2.624, 4.647], [1.615, 5.831, 6.383], [9.972, 8.363, 9.388], [2.438, 5.314, 10.618], [3.804, 2.147, 0.275], [7.042, 4.57, 10.693], [5.15, 9.589, 9.177], [3.953, 3.03, 7.088], [10.467, 1.325, 6.515], [5.936, 3.87, 5.296], [3.09, 7.987, 9.53], [2.103, 1.15, 6.822], [7.95, 1.419, 7.084], [7.582, 1.738, 4.382], [0.213, 6.392, 3.92], [2.993, 8.762, 5.154], [4.184, 4.459, 1.817], [5.069, 6.132, 9.854], [9.391, 10.657, 8.44], [0.81, 8.123, 7.133], [7.593, 10.418, 5.381], [2.47, 9.243, 2.359], [2.972, 9.559, 7.849], [9.365, 2.021, 1.782], [3.135, 6.881, 3.483], [4.139, 5.56, 5.441], [9.546, 10.68, 3.087], [5.801, 6.091, 3.434], [10.045, 6.303, 6.195], [2.949, 10.222, 10.781], [6.046, 0.794, 10.164], [9.247, 4.755, 1.17], [0.916, 1.336, 10.509], [7.452, 8.742, 3.102], [7.535, 9.564, 10.153], [2.527, 2.468, 2.399], [5.024, 7.563, 7.442], [5.62, 1.305, 5.976], [8.864, 6.193, 10.1], [7.61, 8.13, 7.707], [1.778, 4.379, 4.098], [8.643, 6.231, 3.855], [0.262, 6.739, 11.009], [0.862, 10.419, 5.508], [6.646, 6.491, 5.773], [5.345, 3.531, 9.193], [5.453, 9.796, 0.739], [6.775, 5.561, 8.134], [1.586, 3.143, 8.419], [4.02, 7.328, 1.032], [10.007, 1.836, 9.026], [10.282, 3.9, 3.323], [7.371, 6.653, 1.253], [1.124, 5.12, 1.794], [9.736, 8.464, 4.77], [11.036, 6.054, 8.546], [0.82, 10.092, 9.342], [5.188, 2.009, 2.436], [9.638, 10.927, 0.375], [1.076, 1.88, 4.543], [0.115, 4.075, 10.638], [7.51, 3.581, 2.56], [3.447, 1.362, 9.05]], "Si": [[10.28, 6.863, 9.744], [9.838, 6.886, 4.698], [0.367, 6.574, 7.063], [9.078, 3.56, 2.245], [4.268, 8.581, 8.355], [6.613, 6.959, 7.33], [9.394, 1.076, 7.693], [4.856, 2.727, 5.774], [0.961, 5.278, 0.192], [8.118, 5.566, 0.336], [5.658, 5.463, 5.011], [0.828, 0.92, 5.828], [2.26, 2.767, 3.961], [6.057, 4.933, 9.455], [0.434, 4.963, 3.208], [2.742, 2.253, 7.808], [6.137, 10.249, 10.299], [3.279, 8.587, 3.601], [9.078, 0.413, 1.779], [4.004, 2.857, 1.783], [2.236, 9.48, 9.43], [7.213, 0.92, 5.689]]}}, "run_times": ["melt and quench on the learned potential PET-MAD-S 1.6, 6 runs (101 atoms): 3,307 to 7,865 s each on 4 vCPUs (AMD EPYC, Intel Xeon).", "r²SCAN+rVV10 relaxation in VASP, 6 runs (101 atoms): 282 to 441 s each on 16 vCPUs (AMD EPYC).", "r²SCAN response to a field in VASP, 4 runs (101 atoms): 672 to 933 s each on 16 vCPUs (AMD EPYC, Intel Xeon).", "r²SCAN response to a field in VASP (again, by damped steps, as the Born charges had missed their sum rule), 3 runs (101 atoms): 926 to 2,044 s each on 16 vCPUs (AMD EPYC, Intel Xeon).", "r²SCAN+rVV10 force constants in VASP, 4 runs (101 atoms): 459 to 952 s each on 16 vCPUs (AMD EPYC).", "r²SCAN+rVV10 elastic constants in VASP, 6 runs (101 atoms): 678 to 1,161 s each on 16 vCPUs (AMD EPYC, Intel Xeon).", "HSE06 levels in VASP, 4 runs (101 atoms): 104 to 144 s each on 16 vCPUs (AMD EPYC, Intel Xeon).", "r²SCAN optical spectrum in VASP, 4 runs (101 atoms): 333 to 418 s each on 16 vCPUs (AMD EPYC, Intel Xeon)."]}